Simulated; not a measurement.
{"formula": "Hf3MoFe8", "space_group": "R3m", "property": "relaxed structure and formation energy", "method": {"name": "r²SCAN", "program": "dft", "known_error": "On magnetic metals in our tests, it missed measured formation enthalpies by 0.08 eV per atom and volumes by 2% on average. Its competing phases and elements may have used any of our builds. Put on one zero, their energies agreed within 0.13 meV per atom in nine of ten, but about one magnetic run in fifty ended in another state."}, "notes": ["A learned potential took the relaxation's first steps, and DFT finished it. No distortion of lower symmetry was looked for, except any that an order of spins or orbitals brings, so the crystal may be unstable against one.", "The values with spin–orbit coupling rest on a further run, with no atom moved and the spins started along c. All the others leave it out.", "The hull is built from a list of measured and predicted phases of these elements, in the same method. Most of those were relaxed by a learned potential and then loosely by DFT, which in a few left the potential's cell as it was.", "In our tests the cohesive energies of 22 transition metals missed by 0.4 eV per atom on average, and a compound carries its elements' errors in proportion.", "The states at the Fermi level are averaged over about 0.1 eV.", "A label such as Hf1 counts that element's sites, in the structure's order.", "The formation energy is relative to hcp Hf, bcc Mo and ferromagnetic bcc Fe.", "Our list of phases has no other structure of this formula, so none was compared.", "r²SCAN puts the magnetic metals Cr, Fe and Co too low in energy beside many of their compounds, so one that has been made can seem unstable, most of all where that element is among its competing phases. In our tests, the formation energies of CoSb, Co₂P, Zr₂Co, HfCo₂, FeGe, FeSi and Cr₃Si lay about 0.1 to 0.2 eV per atom above measured ones, but those of Pt's alloys with Cr or Fe (CrPt₃, FePt, FePt₃ and Fe₃Pt) lay about as far below.", "r²SCAN can give a metal moments that are too large, or that the real one lacks, and can choose the wrong order."], "structure": {"cell": {"a": 4.93, "c": 24.152}, "sites": [["Hf", "3a", 0, 0, 0], ["Hf", "3a", 0, 0, 0.1276], ["Hf", "3a", 0, 0, 0.5066], ["Mo", "3a", 0, 0, 0.6287], ["Fe", "3a", 0, 0, 0.3152], ["Fe", "3a", 0, 0, 0.8158], ["Fe", "9b", 0.167, 0.833, 0.3984], ["Fe", "9b", 0.1673, 0.8327, 0.8992]], "relaxed_in": "r²SCAN", "before_relaxation": {"source": "a calculated one from the Alexandria database", "space_group": "R3m", "cell": {"a": 4.888, "c": 23.964}, "sites": [["Hf", "3a", 0, 0, 0], ["Hf", "3a", 0, 0, 0.1275], ["Hf", "3a", 0, 0, 0.5064], ["Mo", "3a", 0, 0, 0.6299], ["Fe", "3a", 0, 0, 0.3151], ["Fe", "3a", 0, 0, 0.8156], ["Fe", "9b", 0.1668, 0.8332, 0.3982], ["Fe", "9b", 0.1673, 0.8327, 0.8995]]}}, "values": {"formation_energy_eV_per_atom": -0.136, "energy_above_hull_meV_per_atom": 57, "cohesive_energy_eV_per_atom": 5.31, "band_gap_eV": 0.0, "states_at_fermi_level_per_eV_per_atom": 0.55, "unenhanced_sommerfeld_coefficient_mJ_per_K2_per_mol_of_atoms": 1.3, "density_g_per_cm3": 10.57, "volume_Å3_per_atom": 14.12, "magnetic_order": "ferrimagnetic", "kind_of_order_is_decided_in_this_method": true, "net_moment_μB_per_formula_unit": 16.88, "formation_energy_with_spin_orbit_eV_per_atom": -0.14, "band_gap_with_spin_orbit_eV": 0.0, "states_at_fermi_level_with_spin_orbit_per_eV_per_atom": 0.57, "dimensions_of_bonding": 3, "is_polar": true, "nearest_neighbours_Å": {"Fe–Fe": 2.45, "Hf–Fe": 2.82, "Mo–Fe": 2.87}, "neighbours": {"Hf1": "12 Fe (3 at 2.82, 3 at 2.88 and 6 at 2.92 Å), 3 Mo at 2.99 Å and 1 Hf at 3.08 Å", "Hf2": "12 Fe (9 at 2.89 and 3 at 2.90 Å) and 4 Hf (3 at 3.05 and 1 at 3.08 Å)", "Hf3": "12 Fe (6 at 2.85, 3 at 2.91 and 3 at 2.98 Å), 1 Mo at 2.95 Å and 3 Hf at 3.05 Å", "Mo": "12 Fe (3 at 2.87 and 9 at 2.89 Å) and 4 Hf (1 at 2.95 and 3 at 2.99 Å)", "Fe1": "6 Fe (3 at 2.45 and 3 at 2.47 Å), 3 Hf at 2.88 Å and 3 Mo at 2.89 Å [icosahedron]", "Fe2": "6 Fe (3 at 2.47 and 3 at 2.48 Å) and 6 Hf (3 at 2.89 and 3 at 2.91 Å) [icosahedron]", "Fe3": "6 Fe (2 at 2.46, 3 at 2.47 and 1 at 2.48 Å), 1 Mo at 2.87 Å and 5 Hf (2 at 2.89, 2 at 2.92 and 1 at 2.98 Å) [icosahedron]", "Fe4": "6 Fe (1 at 2.45, 2 at 2.46 and 3 at 2.47 Å), 4 Hf (1 at 2.82, 2 at 2.85 and 1 at 2.90 Å) and 2 Mo at 2.89 Å [icosahedron]"}, "lowest_mixture_of_other_formulas": [{"formula": "HfFe2", "space_group": "Fd-3m", "share_of_atoms": 0.583, "formation_energy_eV_per_atom": -0.256, "structure_is_from": "the Materials Project"}, {"formula": "HfFe5", "space_group": "F-43m", "share_of_atoms": 0.333, "formation_energy_eV_per_atom": -0.133, "structure_is_by_analogy": true}, {"formula": "Mo", "share_of_atoms": 0.083}], "energy_above_that_mixture_meV_per_atom": 57}, "run_times": {"relaxation_and_ground_state": ["The learned potential PET-OMat, first guess at the structure, which DFT may not use (12 atoms): 11 s on 4 vCPUs (AMD EPYC).", "r²SCAN single point (12 atoms, 64 k-points, spin-polarised): 98 s on 4 vCPUs (Intel Xeon).", "r²SCAN relaxation, 5 runs (spin-polarised, 6 steps): from 38 s to 2.7 min (both of those: 12 atoms, 256 k-points) on 16 vCPUs, summing to 5.9 min.", "r²SCAN single point, 10 runs (12 atoms, 256 k-points, light settings): from 10 s to 79 s (spin-polarised) on 4 vCPUs, summing to 4.9 min.", "r²SCAN single point, 15 runs (spin-polarised): from 27 s (12 atoms, 500 k-points) to 1.8 min (24 atoms, 128 k-points, light settings) on 16 vCPUs, summing to 15 min.", "r²SCAN single point with band energies (12 atoms, 512 k-points, bands at 150 k-points, spin-polarised): 92 s on 16 vCPUs (Intel Xeon).", "r²SCAN single point with density of states (12 atoms, 108 k-points, 864-point k-mesh for the density of states, spin-polarised): 35 s on 16 vCPUs (Intel Xeon).", "r²SCAN+SOC single point with density of states (12 atoms, 108 k-points, 864-point k-mesh for the density of states): 2.4 min on 16 vCPUs (Intel Xeon).", "Together these used 7.3 vCPU-hours."]}}